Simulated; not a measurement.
{"formula": "Ba2Pt6AlGe", "space_group": "C2/m", "property": "relaxed structure and formation energy", "method": {"name": "r²SCAN", "program": "our DFT code", "known_error": "On alloys and other crystals with few anions or none in our tests, it missed measured formation enthalpies by 0.05 eV per atom and volumes by 1.5% on average. Its competing phases and elements may have used any of our builds. Put on one zero, their energies agreed within 0.13 meV per atom in nine of ten, but about one magnetic run in fifty ended in another state."}, "notes": ["A learned potential took the relaxation's first steps, and DFT finished it. No distortion of lower symmetry was looked for, except any that an order of spins or orbitals brings, so the crystal may be unstable against one.", "The values with spin–orbit coupling rest on a further run, with no atom moved. All the others leave it out. In our tests on six compounds, our DFT code and VASP differed by 0.01 eV per atom on average in the coupling's effect on the formation energy.", "The hull is built from a list of measured and predicted phases of these elements, in the same method. Most of those were relaxed by a learned potential and then loosely by DFT, which in a few left the potential's cell as it was.", "In our tests the cohesive energies of 22 transition metals missed by 0.4 eV per atom on average, and a compound carries its elements' errors in proportion.", "The states at the Fermi level are averaged over about 0.1 eV.", "A label such as Pt1 counts that element's sites, in the structure's order.", "The formation energy is relative to bcc Ba, fcc Pt, fcc Al and diamond Ge.", "Our list of phases has no other structure of this formula, so none was compared."], "structure": {"cell": {"a": 12.425, "b": 5.658, "c": 8.224, "beta": 130.73}, "sites": [["Ba", "4i", 0.2536, 0, 0.8157], ["Pt", "4i", 0.2478, 0, 0.3674], ["Pt", "8j", 0.0337, 0.2455, 0.2884], ["Al", "2a", 0, 0, 0], ["Ge", "2d", 0, 0.5, 0.5]], "relaxed_in": "r²SCAN", "before_relaxation": {"source": "a calculated one from the Alexandria database", "space_group": "C2/m", "cell": {"a": 12.54, "b": 5.708, "c": 8.309, "beta": 130.84}, "sites": [["Ba", "4i", 0.2535, 0, 0.8131], ["Pt", "4i", 0.248, 0, 0.3719], ["Pt", "8j", 0.0316, 0.2458, 0.2853], ["Al", "2a", 0, 0, 0], ["Ge", "2d", 0, 0.5, 0.5]]}}, "values": {"formation_energy_eV_per_atom": -0.809, "energy_above_hull_meV_per_atom": 67, "cohesive_energy_eV_per_atom": 5.37, "band_gap_eV": 0.0, "states_at_fermi_level_per_eV_per_atom": 0.34, "unenhanced_sommerfeld_coefficient_mJ_per_K2_per_mol_of_atoms": 0.79, "density_g_per_cm3": 11.71, "volume_Å3_per_atom": 21.91, "magnetic_order": "none", "formation_energy_with_spin_orbit_eV_per_atom": -0.762, "band_gap_with_spin_orbit_eV": 0.0, "states_at_fermi_level_with_spin_orbit_per_eV_per_atom": 0.38, "dimensions_of_bonding": 3, "is_polar": false, "nearest_neighbours_Å": {"Pt–Ge": 2.5, "Pt–Al": 2.54, "Ba–Pt": 3.2}, "neighbours": {"Ba": "11 Pt at 3.20 to 3.64 Å and 2 Al at 3.69 Å", "Pt1": "1 Al at 2.54 Å, 1 Ge at 2.56 Å, 4 Pt (2 at 2.68 and 2 at 2.73 Å) and 3 Ba (2 at 3.20 and 1 at 3.64 Å) [2 more Pt at 3.55 Å]", "Pt2": "1 Ge at 2.50 Å, 1 Al at 2.54 Å, 4 Pt at 2.68 to 2.88 Å and 4 Ba (1 at 3.38, 1 at 3.41 and 2 at 3.57 Å)", "Al": "6 Pt at 2.54 Å and 4 Ba at 3.69 Å", "Ge": "6 Pt (4 at 2.50 and 2 at 2.56 Å)"}, "shortest_distances_of_other_pairs_Å": {"Ba–Ge": 3.74}, "lowest_mixture_of_other_formulas": [{"formula": "Pt2Al", "space_group": "Pmma", "share_of_atoms": 0.3, "formation_energy_eV_per_atom": -0.906, "structure_is_from": "the Materials Project"}, {"formula": "BaPt2", "space_group": "Fd-3m", "share_of_atoms": 0.3, "formation_energy_eV_per_atom": -0.863, "structure_is_from": "the Materials Project"}, {"formula": "BaPt3Ge", "space_group": "P4mm", "share_of_atoms": 0.25, "formation_energy_eV_per_atom": -0.77, "structure_is_from": "our own calculations"}, {"formula": "BaPtGe", "space_group": "P2_13", "share_of_atoms": 0.15, "formation_energy_eV_per_atom": -1.021, "structure_is_from": "the Materials Project"}], "energy_above_that_mixture_meV_per_atom": 67}, "notes_on_the_results": {"notes": ["No lower state came from starting with parallel spins."]}, "run_times": {"relaxation_and_ground_state": ["The learned potential PET-MAD, first guess at the structure, which DFT may not use (10 atoms): 11 s on 4 vCPUs (Intel Xeon).", "Our DFT code, r²SCAN single point, 2 runs (10 atoms): 19 s (45 k-points, spin-polarised) and 21 s (180 k-points, light settings) on 4 vCPUs.", "Our DFT code, r²SCAN single point, 3 runs (10 atoms): from 11 s (180 k-points, spin-polarised, light settings) to 15 s (486 k-points) on 16 vCPUs, summing to 38 s.", "Our DFT code, r²SCAN relaxation (10 atoms, 180 k-points, 6 steps): 14 s on 16 vCPUs (AMD EPYC).", "Our DFT code, r²SCAN single point with band energies (10 atoms, 240 k-points, bands at 300 k-points): 19 s on 16 vCPUs (AMD EPYC).", "Our DFT code, r²SCAN single point with density of states (10 atoms, 75 k-points, 600-point k-mesh for the density of states): 12 s on 16 vCPUs (Intel Xeon).", "Our DFT code, r²SCAN+SOC single point with density of states (10 atoms, 75 k-points, 600-point k-mesh for the density of states): 37 s on 16 vCPUs (AMD EPYC).", "Together these used 35 vCPU-minutes."]}}